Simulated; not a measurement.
{"formula": "ErB2C2", "space_group": "P4/mbm", "property": "relaxed structure and formation energy", "method": {"name": "r²SCAN", "program": "our DFT code", "known_error": "On compounds of trivalent lanthanides with 4f in the core in our tests, it missed measured volumes by 1.5% and five formation enthalpies by 0.1 eV per atom on average. Its competing phases and elements may have used any of our builds. Put on one zero, their energies agreed within 0.13 meV per atom in nine of ten, but about one magnetic run in fifty ended in another state."}, "notes": ["A learned potential took the relaxation's first steps, and DFT finished it. No distortion of lower symmetry was looked for, except any that an order of spins or orbitals brings, so the crystal may be unstable against one.", "The hull is built from a list of measured and predicted phases of these elements, in the same method. Most of those were relaxed by a learned potential and then loosely by DFT, which in a few left the potential's cell as it was.", "The states at the Fermi level are averaged over about 0.1 eV.", "Er is calculated as trivalent, with its 4f electrons held in the core, so their moment and levels are left out. Its PAW file is pslibrary's, regenerated with an added f projector that was set by agreement with VASP.", "Holding 4f in the core leaves false steps in formation energy from one lanthanide to the next. The energy above the hull mostly cancels these steps. A frozen 4f shell overstates the lanthanides' contraction."], "values": {"formation_energy_eV_per_atom": -0.548, "energy_above_hull_meV_per_atom": 0, "band_gap_eV": 0.0, "states_at_fermi_level_per_eV_per_atom": 0.17, "unenhanced_sommerfeld_coefficient_mJ_per_K2_per_mol_of_atoms": 0.39, "density_g_per_cm3": 7.14, "volume_Å3_per_atom": 9.9, "magnetic_order_without_4f_moments": "none", "dimensions_of_bonding": 3, "is_polar": false, "nearest_neighbours_Å": {"B–C": 1.51, "Er–C": 2.65}, "neighbours": {"Er": "8 C at 2.65 Å and 8 B at 2.71 Å", "B": "3 C (1 at 1.51 and 2 at 1.59 Å), 1 B at 2.05 Å and 4 Er at 2.71 Å", "C": "3 B (1 at 1.51 and 2 at 1.59 Å) and 4 Er at 2.65 Å"}, "shortest_distances_of_other_pairs_Å": {"Er–Er": 3.5}, "lowest_mixture_of_other_formulas": [{"formula": "ErB2C", "space_group": "Pbam", "share_of_atoms": 0.8, "formation_energy_eV_per_atom": -0.653, "structure_is_by_analogy": true}, {"formula": "C", "share_of_atoms": 0.2}], "energy_above_that_mixture_meV_per_atom": -25}, "measured": ["Measured at an unlisted temperature: a = 5.333 Å and c = 3.506 Å (Ohoyama et al., Journal of the Physical Society of Japan 70, 3291, 2001; COD 1526169). The relaxed volume is 0.7% smaller. In the measured cell, the relaxed fractional coordinates put every atom within 0.02 Å of its measured place.", "The measured Néel temperature is 15.9 K (quoted by Nakanowatari et al., arXiv:0710.1698, 2007). The calculation holds the 4f electrons of Er in the core, and so leaves out their moments.", "Measured: volume 9.97 Å³/atom (diffraction)."], "structure": {"cell": {"a": 5.317, "c": 3.503}, "sites": [["Er", "2a", 0, 0, 0], ["B", "4h", 0.136, 0.636, 0.5], ["C", "4h", 0.3375, 0.8375, 0.5]], "relaxed_in": "r²SCAN", "before_relaxation": {"source": "a measured one from the Crystallography Open Database", "space_group": "P4/mbm", "cell": {"a": 5.333, "c": 3.506}, "sites": [["Er", "2a", 0, 0, 0], ["B", "4h", 0.1376, 0.6376, 0.5], ["C", "4h", 0.3381, 0.8381, 0.5]]}}, "notes_on_the_results": {"notes": ["Through its 8 C, Er shares faces with 2 Er, edges with 4 Er and 8 B, and corners with 8 Er and 8 B. Through its 3 C, B shares edges with 4 Er and 1 B, and corners with 4 Er and 4 B (B–C–B 140°).", "The formation energy is relative to hcp Er (taken without spin, though weak 5d moments would lower that metal by about 20 meV per atom in r²SCAN with 4f frozen), α-rhombohedral B and graphite.", "Learned potentials relaxed some other structures of this formula and put them higher, and DFT didn't calculate them. The nearest is in space group P4_2/mmc, and is estimated to lie about 165 meV per atom higher.", "The relaxed crystal is itself among the listed phases, one from the Materials Project, and the Materials Project or the COD lists a sample in its space group.", "No moments survive from a start with parallel spins."]}, "run_times": {"relaxation_and_ground_state": ["Our DFT code, r²SCAN single point, 4 runs (10 atoms): from 6 s (320 k-points, light settings) to 15 s (882 k-points) on 4 vCPUs (AMD EPYC), summing to 35 s.", "Our DFT code, r²SCAN relaxation (10 atoms, 350 k-points, 6 steps): 14 s on 4 vCPUs (AMD EPYC).", "Our DFT code, r²SCAN relaxation (10 atoms, 882 k-points, 5 steps): 9 s on 16 vCPUs (AMD EPYC).", "Our DFT code, r²SCAN single point with band energies (10 atoms, 432 k-points, bands at 228 k-points): 7 s on 16 vCPUs (AMD EPYC).", "Together these used 7.5 vCPU-minutes."]}}